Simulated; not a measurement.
{"formula": "Cu2P3O9", "space_group": "C2/m", "property": "plasma frequency and Fermi velocity", "method": {"name": "r²SCAN+U (U = 3 eV on Cu)", "program": "The DFT code and BoltzTraP2 26.3.1", "known_error": "In our tests on 28 metals, its plasma frequencies missed the measured ones by 13% in the median and were mostly too high, most of all in the magnets Fe and FeSn, at 1.7 and 2.6 times the measured."}, "notes": ["BoltzTraP2 interpolated the bands from 501 irreducible k-points. The sums over the Fermi surface are at 300 K, without spin–orbit coupling. The plasma frequency is Drude's, unscreened. All electrons are taken to have one mean free path λ, which isn't calculated. Correlations that make electrons heavier are left out.", "These figures depend on the U, and this method can leave a real Mott insulator metallic.", "These are the figures of the magnetic order that is given, and can change much with that order.", "The remaining notes are on the crystal's structure and ground state.", "r²SCAN+U can choose the wrong magnetic order, or give one to a crystal that really has none.", "With a U, an order of the d orbitals can distort a crystal far more than it really does."], "caution": "Some of these results are doubtful; see the notes after them.", "structure": {"cell": {"a": 6.552, "b": 10.905, "c": 9.536, "beta": 96.39}, "sites": [["Cu", "4g", 0, 0.1454, 0], ["Cu", "4h", 0, 0.155, 0.5], ["P", "4i", 0.2448, 0, 0.753], ["P", "8j", 0.1305, 0.3665, 0.7459], ["O", "4i", 0.1105, 0, 0.8689], ["O", "4i", 0.1379, 0, 0.6035], ["O", "4i", 0.3047, 0, 0.3039], ["O", "8j", 0.1037, 0.3868, 0.2271], ["O", "8j", 0.1448, 0.2835, 0.6241], ["O", "8j", 0.2408, 0.3331, 0.8858]], "relaxed_in": "r²SCAN+U (U = 3 eV on Cu)", "starting_structure": "a calculated one from the Alexandria database"}, "values": {"plasma_frequency_eV": 0.32, "rms_fermi_velocity_1e5_m_per_s": 0.43, "resistivity_times_mean_free_path_1e-16_ohm_m2": 235, "lowest_plasma_frequency_eV": 0.12, "highest_plasma_frequency_eV": 0.39, "resistivity_times_mean_free_path_along_best_axis_1e-16_ohm_m2": 162, "resistivity_times_mean_free_path_along_worst_axis_1e-16_ohm_m2": null, "spin_polarisation_of_current_percent": -100}, "ground_state": {"method": "r²SCAN+U", "program": "dft", "energy_above_hull_meV_per_atom": 64, "magnetic_order": "ferromagnetic", "kind_of_order_is_decided_in_this_method": false}, "notes_on_the_results": {"notes": ["The plasma frequency is 0.39 eV normal to the bc plane, 0.37 along b and 0.12 along c, with a root mean square of 0.32.", "The resistivity times λ is 162 × 10⁻¹⁶ Ω m² along b, 176 at 4° from the normal to the bc plane and 1100 at 4° from c, with a harmonic mean of 235. A product of over 999 isn't given as a value, since it is only rough, and the k-mesh's noise can make it far too low.", "The mean plasma frequency is 0.00 eV for the majority spin and 0.32 eV for the minority spin, which add in squares. In these sums the two spins have 0.00 and 0.25 states per eV and atom. With one relaxation time, the current's spin polarisation is 100%, in favour of the minority spin.", "A plasma frequency under 0.2 eV may be mostly the k-mesh's noise.", "The remaining notes are on the crystal's structure and ground state.", "The crystal's relaxation moved far from the starting structure.", "The crystal's relaxation began in space group P6_3/mcm with 28 atoms in the primitive cell, and didn't keep that symmetry.", "The lowest calculated mixture of competing phases rests on the fitted energy of Cu, with which that metal's compounds are usually off by 0.1 eV for each of its atoms, and seldom by over 0.3. Alloys and other metal-rich compounds of Cu are left out in r²SCAN+U, and one of them might lower the mixture.", "The magnetic order is undecided, since the lowest states are too close to rank with confidence.", "The ground state's Fermi level lies about 0.2 eV above a gap of about 1.5 eV, with 2 electrons between them for every 28 atoms, and about 0.3 eV below a gap of about 2.2 eV, with 2 holes between them for every 28 atoms.", "The crystal comes out as a metal with its U, which suits insulators: a U favours moments, and an order of charges or orbitals that would open a gap can be missed."]}, "run_times": {"this_property": ["r²SCAN+U single point with band energies, 6 runs (28 atoms, 288 k-points, spin-polarised): from 64 s (bands at 74 k-points) to 2.2 min (bands at 320 k-points) on 16 vCPUs, summing to 9.6 min.", "BoltzTraP2, band interpolation and Boltzmann transport, 3 runs (28 atoms, 4 bands): from 2 s (74 irreducible k-points) to 3 s (501 irreducible k-points) on 4 vCPUs (AMD EPYC), summing to 8 s.", "Together these used 2.6 vCPU-hours."]}}